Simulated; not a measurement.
{"formula": "CaAl2", "space_group": "P6_3/mmc", "property": "relaxed structure and formation energy", "method": {"name": "r²SCAN", "program": "dft", "known_error": "On alloys and other crystals with few anions or none in our tests, it missed measured formation enthalpies by 0.05 eV per atom and volumes by 1.5% on average. Its competing phases and elements may have used any of our builds. Put on one zero, their energies agreed within 0.13 meV per atom in nine of ten, but about one magnetic run in fifty ended in another state."}, "notes": ["A learned potential took the relaxation's first steps, and DFT finished it. No distortion of lower symmetry was looked for, except any that an order of spins or orbitals brings, so the crystal may be unstable against one.", "The hull is built from a list of measured and predicted phases of these elements, in the same method. Most of those were relaxed by a learned potential and then loosely by DFT, which in a few left the potential's cell as it was.", "The states at the Fermi level are averaged over about 0.1 eV.", "A label such as Al1 counts that element's sites, in the structure's order.", "The formation energy is relative to fcc Ca and fcc Al."], "structure": {"cell": {"a": 5.635, "c": 9.281}, "sites": [["Ca", "4f", "1/3", "2/3", 0.067], ["Al", "2a", 0, 0, 0], ["Al", "6h", 0.8313, 0.6626, 0.25]], "relaxed_in": "r²SCAN", "before_relaxation": {"source": "a calculated one from the Alexandria database", "space_group": "P6_3/mmc", "cell": {"a": 5.68, "c": 9.223}, "sites": [["Ca", "4f", "1/3", "2/3", 0.0668], ["Al", "2a", 0, 0, 0], ["Al", "6h", 0.8298, 0.6596, 0.25]]}}, "values": {"formation_energy_eV_per_atom": -0.346, "energy_above_hull_meV_per_atom": 16, "cohesive_energy_eV_per_atom": 3.44, "band_gap_eV": 0.0, "states_at_fermi_level_per_eV_per_atom": 0.44, "unenhanced_sommerfeld_coefficient_mJ_per_K2_per_mol_of_atoms": 1.04, "density_g_per_cm3": 2.45, "volume_Å3_per_atom": 21.27, "magnetic_order": "none", "dimensions_of_bonding": 3, "is_polar": false, "nearest_neighbours_Å": {"Al–Al": 2.78, "Ca–Al": 3.29}, "neighbours": {"Ca": "12 Al (6 at 3.29, 3 at 3.31 and 3 at 3.35 Å) and 4 Ca (1 at 3.40 and 3 at 3.48 Å)", "Al1": "6 Al at 2.85 Å and 6 Ca at 3.31 Å [icosahedron]", "Al2": "6 Al (2 at 2.78 and 4 at 2.85 Å) and 6 Ca (4 at 3.29 and 2 at 3.35 Å) [icosahedron]"}, "lowest_mixture_of_other_formulas": [{"formula": "Ca7Al13", "space_group": "P-3m1", "share_of_atoms": 0.889, "formation_energy_eV_per_atom": -0.346, "structure_is_by_analogy": true}, {"formula": "CaAl4", "space_group": "I4/mmm", "share_of_atoms": 0.111, "formation_energy_eV_per_atom": -0.217, "structure_is_from": "the Materials Project"}], "energy_above_that_mixture_meV_per_atom": -14}, "measured": ["Measured on CaAl2 (Fd-3m): density 2.405 g/cm³ (X-ray density).", "Measured on CaAl2 (Fd-3m): formation enthalpy -100 kJ/mol.", "Measured on CaAl2 (Fd-3m): volume 21.49 Å³/atom (diffraction)."], "notes_on_the_results": {"notes": ["The crystal lies 16 meV per atom above another structure of this formula, a measured one (COD 1010450) in space group Fd-3m. That structure has a formation energy of −0.363 eV per atom and 21.2 Å³ per atom, and is listed with 6 atoms in its primitive cell. On its own mesh of k-points, that structure's gap is zero in r²SCAN.", "The relaxed crystal is itself among the listed phases, one built by analogy with a form of MgAl₂.", "No lower state came from starting with parallel or opposed spins."]}, "run_times": {"relaxation_and_ground_state": ["The learned potential PET-MAD, first guess at the structure, which DFT may not use (12 atoms): 12 s on 4 vCPUs (AMD EPYC).", "r²SCAN single point, 8 runs (12 atoms): from 6 s (144 k-points, light settings) to 16 s (144 k-points, spin-polarised, light settings) on 4 vCPUs (AMD EPYC), summing to 92 s.", "r²SCAN single point, 2 runs (24 atoms, 72 k-points, spin-polarised, light settings): 9 to 11 s each on 16 vCPUs (AMD EPYC).", "r²SCAN relaxation, 2 runs (12 atoms): 7 s (196 k-points, 5 steps) and 12 s (486 k-points, 7 steps) on 16 vCPUs (AMD EPYC).", "r²SCAN single point with band energies (12 atoms, 245 k-points, bands at 90 k-points): 7 s on 16 vCPUs (AMD EPYC).", "Together these used 19 vCPU-minutes."]}}